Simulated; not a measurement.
{"formula": "HfCuGe2", "space_group": "P4/nmm", "property": "electron–phonon coupling and superconductivity", "method": {"name": "Harmonic phonons and their coupling to the electrons by linear response in r²SCAN, without spin–orbit coupling, and then the isotropic Eliashberg equations, with an assumed μ* of 0.13, the conventional value (arXiv:cond-mat/9604124), which we take at the phonons' root mean square energy", "program": "dft", "known_error": "In our tests on 39 superconductors it gave 0.3 to 5.5 times the measured transition temperature, and typically 1.3 times, on 20 its λ was typically 1.5 times the value inferred from experiment, and a few metals that hardly superconduct, or don't, got transitions of up to 12 K."}, "notes": ["The mesh of phonons stands for a supercell 11 Å wide. The electrons' smearing of 0.4 eV, with which the phonons were calculated, can hide a weak charge-density wave. For the sums over the Fermi surface, the phonons and their coupling were interpolated onto a much denser mesh.", "With an eighth of the points on the mesh for the Fermi surface, λ comes out within 1%, and the transition within 0.1 K. The full mesh's density of states is within 3% of the converged one. The phonons' own mesh wasn't refined. At q = (0.5, 0, 0), q = (0.5, 0, 0.5), q = (0.5, 0.5, 0) and q = (0.5, 0.5, 0.5) in the reciprocal axes of the cell that is given, where a distortion would double the primitive cell, the phonons are merely interpolated, so an instability there could be missed.", "Our own script gets the gap at 0 K, which is Δ and not 2Δ, from the isotropic transition by Mitrović's fit, the coherence length from that gap, and the penetration depth from λ and the plasma energy, as means over directions for a crystal without defects."], "caution": "Some of these results are doubtful; see the notes after them.", "structure": {"origin_choice": 2, "cell": {"a": 3.766, "c": 9.101}, "sites": [["Hf", "2c", 0.25, 0.25, 0.2627], ["Cu", "2a", 0.75, 0.25, 0], ["Ge", "2b", 0.75, 0.25, 0.5], ["Ge", "2c", 0.25, 0.25, 0.8258]], "relaxed_in": "r²SCAN", "starting_structure": "a calculated one from the Materials Project"}, "values": {"electron_phonon_coupling_lambda": 0.44, "lambda_by_the_element_that_moves": {"Hf": 0.13, "Cu": 0.09, "Ge": 0.23}, "three_lowest_branches_share_of_lambda_percent": 15, "most_strongly_coupled_share_of_the_zone_that_gives_half_of_lambda_percent": 42, "superconducting_temperature_K": 0.62, "superconducting_temperature_at_other_mu_star_K": {"0.10": 1.2, "0.16": 0.25}, "superconducting_temperature_anisotropic_K": 0.7, "superconducting_temperature_by_mcmillans_formula_K": 0.7, "superconducting_temperature_by_allen_and_dynes_formula_K": 0.71, "superconducting_gap_meV": 0.094, "london_penetration_depth_nm": 48, "coherence_length_nm": 980, "sommerfeld_coefficient_with_phonon_enhancement_mJ_per_K2_per_mol_of_formula_units": 5.1, "states_of_both_spins_at_fermi_level_per_eV_per_atom": 0.37, "plasma_energy_eV": 4.9, "root_mean_square_fermi_speed_1e6_m_per_s": 0.63, "coupling_weighted_logarithmic_mean_phonon_energy_meV": 17, "coupling_weighted_root_mean_square_phonon_energy_meV": 19, "lambda_times_mean_square_phonon_energy_meV2": 160, "phonon_energy_below_which_half_of_lambda_lies_meV": 17, "highest_phonon_energy_meV": 31}, "measured": ["The measured superconducting critical temperature is 0.6 K (Schoop et al., Europhysics Letters (EPL), 2013)."], "ground_state": {"method": "r²SCAN", "program": "dft", "energy_above_hull_meV_per_atom": 0, "magnetic_order": "none"}, "notes_on_the_results": {"notes": ["The anisotropic transition temperature is from equations that let the gap vary over the Fermi surface, and follow the density of states away from the Fermi level. At a quarter of that temperature, the middle 90% of the states at the Fermi level have gaps of 0.082 to 0.133 meV, a spread of 50% of their mean. With a transition under 1 K, that spread is unsure, and isn't among the values."]}, "run_times": {"this_property": ["r²SCAN single point, 2 runs (8 atoms): 6 s (72 k-points) and 15 s (726 k-points) on 4 vCPUs (AMD EPYC).", "r²SCAN relaxation (8 atoms, 294 k-points, 2 steps): 10 s on 4 vCPUs (AMD EPYC).", "r²SCAN DFPT electron–phonon coupling with its ground state, Boltzmann resistivity and Eliashberg equations (8 atoms, 486 k-points, 18-point q-mesh, 9,216-point fine k- and q-mesh): 22 min on 60 vCPUs (Intel Xeon).", "Together these used 22 vCPU-hours."]}}